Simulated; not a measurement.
{"formula": "SrGe2S5", "space_group": "Fd-3m", "property": "electronic permittivity and Born charges", "method": {"name": "HSE06 perturbation theory, with the ions held, on the structure from r²SCAN+rVV10", "program": "dft", "known_error": "In our tests of HSE06 on 19 crystals without moments, the electronic permittivity was typically 2% from the measured one, and at worst 35% too low."}, "notes": ["The indices and the reflectance, at normal incidence, hold well below the gap and above the vibrations, and the polarisability is by Clausius and Mossotti's relation.", "Tensors have x along a and y in the plane of a and b, and a Born tensor is that of the atom at its site's listed position, with a row for each direction of the field. An element's sites are numbered in the structure's order.", "The remaining notes are on the crystal's structure and ground state.", "The gap in r²SCAN+rVV10 is typically 20 to 30% too narrow, by our tests."], "caution": "Some of these results are doubtful; see the notes after them.", "values": {"electronic_permittivity": 4.69, "refractive_index": 2.17, "principal_refractive_indices": [2.166, 2.166, 2.166], "birefringence": 0.0, "reflectance_below_the_gap": 0.136, "electronic_polarisability_Å3_per_formula_unit": 26.0, "electronic_permittivity_tensor": [[4.69, 0, 0], [0, 4.69, 0], [0, 0, 4.69]], "born_charges_e": [{"site": "Sr", "mean": 3.01, "tensor": [[3.01, -0.17, -0.17], [-0.17, 3.01, -0.17], [-0.17, -0.17, 3.01]]}, {"site": "Ge", "mean": 2.44, "tensor": [[2.44, 0.18, 0.18], [0.18, 2.44, 0.18], [0.18, 0.18, 2.44]]}, {"site": "S1", "mean": -1.88, "tensor": [[-1.88, -0.38, -0.38], [-0.38, -1.88, -0.38], [-0.38, -0.38, -1.88]]}, {"site": "S2", "mean": -1.37, "tensor": [[-1.45, 0, 0], [0, -1.33, 0.74], [0, 0.74, -1.33]]}]}, "structure": {"origin_choice": 2, "cell": {"a": 14.666}, "sites": [["Sr", "16c", 0, 0, 0], ["Ge", "32e", 0.2903, 0.2903, 0.2903], ["S", "32e", 0.2059, 0.2059, 0.2059], ["S", "48f", 0.4472, 0.125, 0.125]], "relaxed_in": "r²SCAN+rVV10", "starting_structure": "a guess, made by putting other elements into another crystal's structure, and relaxing or resizing it with learned potentials"}, "ground_state": {"method": "r²SCAN+rVV10", "program": "dft", "energy_above_hull_meV_per_atom": 3, "magnetic_order": "none"}, "notes_on_the_results": {"notes": ["Those differ slightly, which adds to the error of any difference between the runs, and can by itself fail a check.", "The field's k-mesh was a little too coarse. So HSE06's response is corrected by two thirds of the change that r²SCAN shows from that mesh to a converged one, since HSE06's electronic permittivity changed by about that share in our tests. Uncorrected, the mean electronic permittivity is 4.60.", "The structure's stability wasn't tested in HSE06. In r²SCAN+rVV10 a vibration at Γ is imaginary, at 25i cm⁻¹."]}, "run_times": {"this_property": ["HSE06 single point (32 atoms, 2×2×2 k-mesh): 18 s on 16 vCPUs (AMD EPYC).", "HSE06 DFPT permittivity and Born charges with their ground state (32 atoms, 2×2×2 k-mesh): 7.0 min on 32 vCPUs (AMD EPYC).", "r²SCAN DFPT permittivity and Born charges with their ground state (32 atoms, 2×2×2 k-mesh): 76 s on 16 vCPUs (AMD EPYC).", "r²SCAN DFPT permittivity and Born charges with their ground state (32 atoms, 3×3×3 k-mesh, further k-points of its own for the field's response): 32 s on 16 vCPUs (AMD EPYC).", "Together these used 4.3 vCPU-hours."]}}